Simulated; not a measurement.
{"formula": "BaAg2CuV2O8", "space_group": "P-1", "property": "surface energy and band edges", "of": {"face": "(0 0 1)", "termination": "half a plane of Cu, with O at 1.11 Å, O at 1.20 Å, Ag at 1.28 Å, O at 1.55 Å, V at 1.81 Å, O at 3.45 Å and Ba at 3.56 Å beneath it as cut"}, "method": {"name": "r²SCAN on a slab, with HSE06 for the band edges that are marked so", "program": "dft", "known_error": "Magnets with a gap are untested, and on ten faces of other crystals ionisation energies were on average 0.8 eV too low in r²SCAN and 0.4 eV off in HSE06, and up to 1.7 and 1.1 too low."}, "notes": ["The slab was started in the crystal's magnetic order, and no other was tried at the face.", "The band edges are the crystal's own, and leave out the face's states in the gap.", "The moments are sizes, for each element's outermost atoms, however deep those lie. Each is within a sphere whose radius is about 0.4 of its atom's shortest bond, so a change in that bond at the face changes the value by that alone.", "The cut leaves half of one plane on each side, and a face that ends in a whole plane can have very different values.", "The cut breaks 7.4 Cu–O (1.94 Å) bonds per nm², besides 22.2 Ag–O (3.00 to 3.14 Å) and 3.7 Cu–O (2.56 Å) contacts, for the two new faces together.", "The slab's atoms weren't shaken in DFT, so any distortion that orders the orbitals at the face may have been missed. In our tests with a U on six faces whose ions have a choice of orbitals, shaking lowered two surface energies, by 12 and 23%.", "The slab is bare and stoichiometric. A learned potential (PET-OMat) chose its cut and starting positions, from which r²SCAN relaxed it, with its middle held. A reconstruction may have been missed.", "The remaining notes are on the crystal's structure and ground state.", "r²SCAN binds monovalent Cu in oxides too weakly against divalent Cu and the metal, by about 0.1 eV for each Cu atom in our test against measurement. So it makes Cu₂O unstable against CuO and Cu, though the real one is stable.", "r²SCAN can choose the wrong magnetic order, or give one to a crystal that really has none."], "caution": "Some of these results are doubtful; see the notes after them.", "values": {"surface_energy_J_per_m2": 0.64, "ionisation_energy_eV": 5.89, "electron_affinity_eV": 4.74, "ionisation_energy_hse06_eV": 6.63, "electron_affinity_hse06_eV": 3.52, "gap_at_face_eV": 0.43, "empty_surface_states_below_conduction_bottom_eV": 0.72, "tensile_surface_stress_averaged_over_directions_N_per_m": 0.2, "outer_atoms_move_out_from_slab_middle_A": {"Cu": -0.71}, "moment_within_spheres_of_topmost_atoms_μB": {"Cu": 0.48}, "their_moment_within_spheres_in_the_crystal_μB": {"Cu": 0.68}}, "structure": {"cell": {"a": 5.396, "b": 5.629, "c": 14.25, "alpha": 95.94, "beta": 90.85, "gamma": 117.09}, "sites": [["Ag", "2i", 0.2887, 0.5939, 0.0906], ["Ag", "2i", 0.3328, 0.6789, 0.5906], ["Ba", "2i", 0.0527, 0.0715, 0.7521], ["Cu", "1a", 0, 0, 0], ["Cu", "1b", 0, 0, 0.5], ["V", "2i", 0.3344, 0.6741, 0.3723], ["V", "2i", 0.3713, 0.7428, 0.875], ["O", "2i", 0.0746, 0.7512, 0.4153], ["O", "2i", 0.1831, 0.4551, 0.9242], ["O", "2i", 0.2586, 0.3542, 0.3902], ["O", "2i", 0.2811, 0.992, 0.9171], ["O", "2i", 0.2692, 0.1498, 0.1071], ["O", "2i", 0.2848, 0.6697, 0.7583], ["O", "2i", 0.3344, 0.0931, 0.5786], ["O", "2i", 0.3484, 0.7085, 0.2558]], "relaxed_in": "r²SCAN", "starting_structure": "a calculated one from the Materials Project", "slab": {"atoms": 112, "thickness_A": 28.3, "surface_cell": {"a": 5.76, "b": 9.41, "gamma": 92.7}}}, "ground_state": {"method": "r²SCAN", "program": "dft", "energy_above_hull_meV_per_atom": 13, "magnetic_order": "antiferromagnetic"}, "notes_on_the_results": {"notes": ["Relaxing forms new Cu–O bonds of 1.84 Å in place of severed ones.", "The surface stress isn't converged with thickness: a thinner slab gives 0.0 N/m.", "Another cut of this face gives 0.67 J/m².", "The remaining notes are on the crystal's structure and ground state.", "Without a U, the gap in r²SCAN of a compound with moments on an open d shell can be several times too narrow."]}, "run_times": {"this_property": ["The learned potential PET-OMat, first guess at the structure, which DFT may not use (56 atoms): 15 s on 4 vCPUs (AMD EPYC).", "The learned potential PET-OMat, screening and relaxations of candidate slabs, 5 runs: from 9 s (at most 96 atoms) to 34 min (at most 198 atoms, 14 faces) on 16 vCPUs, summing to 54 min.", "r²SCAN relaxation in a fixed cell, 6 runs (spin-polarised, cell with vacuum): from 86 s (56 atoms, 6 k-points, 8 steps) to 31 min (168 atoms, 4 k-points, 19 steps) on 16 vCPUs (AMD EPYC), summing to 55 min.", "r²SCAN relaxation in a fixed cell (280 atoms, 4 k-points, spin-polarised, cell with vacuum, 8 steps): 11 min on 32 vCPUs (Intel Xeon).", "r²SCAN single point, 13 runs (spin-polarised): from 38 s (56 atoms, 20 k-points) to 13 min (280 atoms, 6 k-points, cell with vacuum) on 16 vCPUs (AMD EPYC), summing to 48 min.", "r²SCAN single point with band energies, 4 runs (spin-polarised): from 32 s (56 atoms, 12 k-points, bands at 1 k-point) to 27 min (280 atoms, 6 k-points, bands at 14 k-points, cell with vacuum) on 16 vCPUs (AMD EPYC), summing to 50 min.", "HSE06 single point with band energies (56 atoms, 8 k-points, bands at 4 k-points, spin-polarised): 2.9 min on 32 vCPUs (AMD EPYC).", "HSE06 single point, 2 runs (56 atoms, 6 k-points, spin-polarised, cell with vacuum): 5.1 to 5.7 min each on 16 vCPUs (AMD EPYC).", "Together these used 66 vCPU-hours.", "These runs were for 4 cuts of its faces together."]}}